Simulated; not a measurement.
{"material": "amorphous SiO₂/largely crystalline HfO₂ with an oxide layer of 50% Po and 50% Ta", "family": "dipole layers between amorphous silica and largely crystalline hafnia", "design": {"dopant": "Po", "codopant": "Ta", "share": 50}, "added_cations_1e14_per_cm2": {"Po": 3.63, "Ta": 3.63}, "method": "Learned potentials made this structure. NEP89 quenched the two films, and PET-MAD relaxed them, and then, with every mass set to 25 u, melted the middle of the stack at 5000 K, held it at 3200 K for 4.5 ps, cooled it to 1400 K in 9 ps and then to 100 K, and relaxed it. r²SCAN at 500 eV (PAW, Γ point, dipole correction) then relaxed it for up to 12 steps, towards 0.12 eV/Å. Atoms tagged 0 stayed where the potentials put them, and those tagged 2 moved as one body. The undoped stacks' and crystalline oxides' values were calculated beforehand in the DFT code, with the same PAW files. A threshold shift is the vacuum step of a blank, which is the same stack with a layer of HfO₂, less this stack's.", "check_against_measurements": "This method missed its check: for six elements, differences between mean shifts were 0.32 V off, where 0.25 was allowed and predicting no change gives 0.44. That supports a large change's direction, and not its size. The other quantities are unchecked. No measured shift was compared for Po.", "limits": "There is no silicon channel, gate metal or fixed charge, and the layer was put at the interface by hand. The potentials have no explicit long-range electrostatics. PET-MAD's energies favour large dipoles more than r²SCAN's do, so it probably exaggerates differences between layers. The slab's free faces can set its gap. The melt's height is fixed by an assumed volume for each oxide, which the added thickness mostly repeats.", "note": "This is one small glass. Its step scatters from glass to glass by 0.6 to 1.2 V, depending on the layer, so only the mean of many is a prediction. A state's shares are as the DFT code divides it among the atoms, and another division would give other shares.", "zero_of_the_shifts": "The blank only adds HfO₂ to HfO₂, which should shift nothing, yet its vacuum step lies 0.26 ± 0.05 V from that of the stack with no layer, for an unknown cause. So the zero of these shifts is unsure by about that much, and those from the blank were mostly more negative than the measured ones.", "threshold_shift_of_all_cells_V": {"mean": -0.796, "standard_error": 0.076, "cells": 125, "mean_from_the_stack_with_no_layer": -0.512}, "r2SCAN": {"vacuum_step_hafnia_less_silica_eV": -0.877, "slab_gap_eV": 3.495, "highest_filled_state_shares": {"O": 0.94, "Si": 0.01, "Hf": 0.05, "Ta": 0.0, "Po": 0.0}, "lowest_empty_state_shares": {"O": 0.48, "Si": 0.01, "Hf": 0.04, "Ta": 0.04, "Po": 0.44}, "threshold_shift_V": -0.945, "largest_force_left_eV_per_angstrom": 0.143, "dopants": {"Po": {"effective_coordination_number": 3.94, "oxygen_bond_angstrom": 2.103, "share_of_its_oxygens_on_Si": 0.14, "share_of_its_oxygens_on_Hf": 0.64}, "Ta": {"effective_coordination_number": 5.2, "oxygen_bond_angstrom": 1.96, "share_of_its_oxygens_on_Si": 0.23, "share_of_its_oxygens_on_Hf": 0.77}}, "Si_O_Si_bridges": 43, "oxygens_on_one_Si": 10, "O_O_bonds": 0}, "structure_from_the_learned_potentials": {"cell_angstrom": [10.5, 10.5, 30.0], "elements": "O O Si O O O O O O Si Si Si Si O O Si O Si O O O Si Si O O Si O O Si O O O O Si O Si Si O O Si O O O O O O O O Si O O O Si O O O O Si Si Si Si O Si Si O O O O O Si O O Hf O O Hf O Hf Hf O O O Hf Hf O O Hf O Hf O Hf O O O Hf O Hf O O O O O Hf O O O O O O O O O O O O O O O O Hf O O Hf Hf O O O Hf O O Hf Hf O O O Hf O O Hf Hf O Hf Hf Hf O O Ta O Ta O O Po Ta O Po O Po O O Po O O O O O O O O O Ta", "tags": "11001001010010001110111011101010100111100110100101100101011000010011101021212121212121112222221211111221222211121111211111121122221122221221212211111111111111111111111111", "positions_angstrom": [[6.323, 1.044, 16.926], [4.35, 8.372, 10.063], [0.344, 5.976, 6.376], [9.718, 9.804, 5.564], [4.376, 2.146, 10.42], [4.152, 6.838, 8.063], [7.251, 0.693, 5.449], [5.678, 4.619, 13.529], [0.529, 8.757, 7.683], [6.853, 10.037, 11.626], [0.458, 9.596, 9.055], [3.5, 6.407, 6.636], [5.614, 5.416, 12.112], [6.832, 5.11, 6.926], [0.654, 3.058, 8.108], [5.507, 4.121, 6.794], [6.849, 10.316, 9.991], [9.568, 8.726, 11.396], [7.829, 5.889, 9.213], [6.113, 8.684, 8.068], [1.739, 2.54, 10.294], [5.448, 3.27, 9.886], [8.357, 5.949, 10.76], [4.323, 5.068, 6.179], [0.434, 9.216, 12.176], [1.917, 9.569, 11.558], [4.984, 2.141, 14.89], [5.189, 3.599, 8.302], [0.513, 2.094, 9.377], [5.562, 2.706, 5.922], [7.095, 6.006, 11.777], [8.28, 10.356, 7.652], [8.441, 2.75, 12.459], [6.818, 10.139, 8.335], [4.544, 0.043, 5.532], [2.962, 2.077, 11.235], [10.28, 2.239, 17.887], [5.744, 8.938, 12.074], [9.622, 9.269, 9.873], [5.759, 1.071, 6.086], [3.595, 9.379, 7.683], [4.557, 6.63, 12.2], [7.031, 2.891, 10.167], [9.48, 6.137, 7.306], [2.539, 3.962, 15.115], [8.721, 3.647, 7.656], [3.735, 7.748, 5.674], [1.727, 9.197, 9.988], [0.486, 8.895, 6.049], [9.592, 2.1, 10.161], [9.372, 7.114, 11.246], [1.92, 6.02, 6.854], [4.563, 8.34, 8.487], [9.138, 4.539, 10.852], [1.916, 9.595, 5.604], [5.154, 4.546, 10.836], [0.292, 7.362, 5.48], [4.438, 8.136, 11.645], [8.498, 3.047, 10.864], [8.717, 0.44, 6.181], [3.476, 9.358, 6.054], [0.119, 4.393, 5.897], [10.071, 3.192, 6.891], [2.096, 2.982, 13.879], [9.642, 1.796, 6.179], [0.574, 0.648, 8.679], [3.021, 8.627, 12.285], [2.549, 0.559, 11.663], [0.007, 8.389, 17.595], [8.234, 5.179, 7.793], [8.284, 9.388, 12.075], [5.866, 0.78, 7.682], [6.644, 5.832, 23.024], [2.994, 3.022, 20.509], [4.895, 6.945, 22.734], [6.612, 6.635, 19.312], [6.643, 4.459, 24.497], [4.856, 4.086, 20.384], [1.396, 3.168, 24.125], [10.116, 2.987, 20.962], [3.146, 4.459, 24.495], [6.594, 0.743, 12.658], [8.395, 8.418, 24.12], [10.03, 6.616, 18.828], [1.398, 9.674, 22.538], [6.787, 8.268, 20.531], [8.517, 4.012, 20.448], [6.715, 3.053, 20.288], [3.144, 5.832, 23.022], [3.144, 9.709, 24.497], [10.145, 0.585, 23.02], [10.145, 4.462, 24.497], [3.145, 2.018, 24.551], [6.645, 7.268, 24.549], [1.15, 8.971, 20.577], [1.396, 4.423, 22.541], [1.207, 4.902, 16.576], [5.034, 5.398, 18.884], [2.166, 1.449, 14.297], [8.832, 2.498, 18.672], [8.308, 5.491, 19.067], [8.393, 4.423, 22.542], [8.395, 3.168, 24.124], [10.167, 5.56, 20.873], [10.145, 2.02, 24.549], [3.144, 7.268, 24.547], [4.895, 1.697, 22.734], [10.145, 7.271, 24.548], [6.941, 4.933, 16.275], [8.86, 4.956, 14.361], [7.58, 7.458, 17.597], [8.393, 9.673, 22.536], [7.504, 9.635, 15.41], [9.72, 8.137, 20.2], [4.87, 9.956, 15.198], [1.795, 10.143, 19.1], [8.394, 6.948, 22.733], [3.204, 5.577, 20.689], [6.68, 0.41, 20.858], [6.57, 1.477, 18.963], [4.923, 7.848, 18.933], [7.702, 10.195, 18.6], [6.565, 0.862, 14.658], [6.644, 0.582, 23.024], [10.167, 0.031, 20.918], [10.408, 0.696, 17.337], [10.144, 9.711, 24.49], [1.396, 8.418, 24.121], [4.894, 9.67, 22.54], [1.396, 1.7, 22.734], [8.392, 9.642, 20.439], [1.147, 4.017, 20.408], [4.896, 4.421, 22.539], [6.646, 2.018, 24.55], [6.646, 9.709, 24.496], [4.895, 8.416, 24.123], [4.71, 2.557, 18.882], [8.395, 1.699, 22.733], [3.144, 0.582, 23.025], [3.533, 0.878, 15.542], [1.394, 6.948, 22.732], [4.9, 9.337, 20.468], [10.144, 5.834, 23.025], [4.896, 3.167, 24.122], [1.172, 2.376, 18.895], [3.335, 0.459, 20.916], [1.149, 9.769, 17.31], [4.85, 0.137, 18.954], [3.291, 6.755, 19.039], [0.02, 3.186, 16.533], [2.851, 8.206, 17.362], [3.022, 7.811, 15.336], [9.223, 3.202, 14.1], [8.196, 1.999, 15.048], [8.155, 6.491, 15.748], [2.816, 5.523, 17.649], [6.359, 9.432, 17.045], [1.48, 6.517, 15.378], [0.523, 3.26, 13.571], [5.036, 4.55, 15.499], [2.974, 3.104, 12.501], [0.588, 4.867, 18.606], [1.92, 9.753, 15.552], [1.432, 7.209, 19.419], [4.796, 6.574, 15.524], [9.794, 5.938, 16.768], [3.173, 8.312, 20.635], [2.843, 1.062, 17.358], [6.555, 5.488, 20.974], [3.101, 1.447, 19.273]]}, "structure_after_r2SCAN": {"cell_angstrom": [10.5, 10.5, 30.0], "elements": "O O Si O O O O O O Si Si Si Si O O Si O Si O O O Si Si O O Si O O Si O O O O Si O Si Si O O Si O O O O O O O O Si O O O Si O O O O Si Si Si Si O Si Si O O O O O Si O O Hf O O Hf O Hf Hf O O O Hf Hf O O Hf O Hf O Hf O O O Hf O Hf O O O O O Hf O O O O O O O O O O O O O O O O Hf O O Hf Hf O O O Hf O O Hf Hf O O O Hf O O Hf Hf O Hf Hf Hf O O Ta O Ta O O Po Ta O Po O Po O O Po O O O O O O O O O Ta", "tags": "11001001010010001110111011101010100111100110100101100101011000010011101021212121212121112222221211111221222211121111211111121122221122221221212211111111111111111111111111", "positions_angstrom": [[6.014, 0.772, 16.667], [4.324, 8.381, 10.056], [0.344, 5.976, 6.376], [9.718, 9.804, 5.564], [4.322, 2.112, 10.356], [4.152, 6.838, 8.063], [7.251, 0.693, 5.449], [5.5, 4.543, 13.482], [0.529, 8.757, 7.683], [6.831, 9.993, 11.582], [0.458, 9.596, 9.055], [3.5, 6.407, 6.636], [5.502, 5.364, 12.085], [6.832, 5.11, 6.926], [0.654, 3.058, 8.108], [5.507, 4.121, 6.794], [6.849, 10.293, 9.969], [9.54, 8.699, 11.387], [7.849, 5.828, 9.242], [6.113, 8.684, 8.068], [1.653, 2.508, 10.325], [5.414, 3.243, 9.882], [8.288, 5.888, 10.817], [4.323, 5.068, 6.179], [0.425, 9.16, 12.157], [1.901, 9.543, 11.542], [4.664, 1.896, 14.676], [5.189, 3.599, 8.302], [0.461, 2.091, 9.36], [5.562, 2.706, 5.922], [6.978, 5.979, 11.772], [8.28, 10.356, 7.652], [8.617, 2.392, 12.444], [6.818, 10.139, 8.335], [4.544, 0.043, 5.532], [2.925, 2.042, 11.188], [10.002, 1.97, 17.495], [5.798, 8.814, 12.032], [9.626, 9.226, 9.861], [5.759, 1.071, 6.086], [3.595, 9.379, 7.683], [4.456, 6.596, 12.182], [6.97, 2.864, 10.261], [9.48, 6.137, 7.306], [2.496, 3.782, 15.045], [8.721, 3.647, 7.656], [3.735, 7.748, 5.674], [1.727, 9.182, 9.975], [0.486, 8.895, 6.049], [9.503, 2.108, 10.033], [9.279, 7.092, 11.279], [1.92, 6.02, 6.854], [4.563, 8.34, 8.487], [9.02, 4.471, 11.019], [1.916, 9.595, 5.604], [5.048, 4.529, 10.789], [0.292, 7.362, 5.48], [4.431, 8.104, 11.626], [8.464, 2.946, 10.934], [8.717, 0.44, 6.181], [3.476, 9.358, 6.054], [0.119, 4.393, 5.897], [10.071, 3.192, 6.891], [1.924, 2.963, 13.738], [9.642, 1.796, 6.179], [0.574, 0.648, 8.679], [3.024, 8.628, 12.275], [2.562, 0.52, 11.641], [-0.289, 8.14, 17.258], [8.234, 5.179, 7.793], [8.29, 9.438, 12.055], [5.866, 0.78, 7.682], [6.33, 5.451, 22.67], [2.679, 2.674, 20.176], [4.581, 6.565, 22.379], [6.316, 6.277, 18.93], [6.328, 4.078, 24.142], [4.564, 3.753, 20.029], [1.082, 2.788, 23.77], [9.838, 2.628, 20.589], [2.831, 4.079, 24.141], [6.422, 0.717, 12.519], [8.081, 8.038, 23.766], [9.75, 6.294, 18.502], [1.083, 9.293, 22.184], [6.489, 7.908, 20.153], [8.245, 3.652, 20.075], [6.426, 2.711, 19.936], [2.829, 5.451, 22.668], [2.83, 9.328, 24.142], [9.831, 0.205, 22.666], [9.83, 4.081, 24.143], [2.831, 1.638, 24.197], [6.331, 6.888, 24.195], [0.841, 8.676, 20.212], [1.082, 4.042, 22.186], [0.969, 4.721, 16.199], [4.742, 5.04, 18.492], [1.758, 1.412, 14.085], [8.6, 2.286, 18.28], [8.031, 5.188, 18.741], [8.079, 4.043, 22.187], [8.081, 2.787, 23.77], [9.879, 5.194, 20.501], [9.831, 1.64, 24.194], [2.83, 6.887, 24.193], [4.581, 1.316, 22.38], [9.831, 6.891, 24.194], [6.735, 4.783, 16.159], [8.495, 4.687, 14.127], [7.323, 7.242, 17.29], [8.079, 9.292, 22.182], [7.207, 9.404, 15.114], [9.418, 7.797, 19.87], [4.548, 9.663, 14.965], [1.452, 9.877, 18.736], [8.08, 6.567, 22.379], [2.915, 5.239, 20.322], [6.327, 0.033, 20.522], [6.206, 1.125, 18.674], [4.631, 7.52, 18.57], [7.409, 9.903, 18.279], [6.335, 0.74, 14.521], [6.33, 0.202, 22.67], [9.854, -0.307, 20.555], [10.137, 0.451, 16.897], [9.83, 9.331, 24.136], [1.082, 8.038, 23.766], [4.58, 9.289, 22.185], [1.082, 1.319, 22.379], [8.089, 9.278, 20.092], [0.851, 3.679, 20.045], [4.582, 4.04, 22.184], [6.331, 1.638, 24.196], [6.331, 9.329, 24.141], [4.581, 8.035, 23.768], [4.386, 2.233, 18.55], [8.08, 1.319, 22.378], [2.83, 0.202, 22.67], [3.19, 0.608, 15.182], [1.08, 6.568, 22.378], [4.618, 8.99, 20.122], [9.83, 5.453, 22.67], [4.582, 2.787, 23.768], [0.898, 2.097, 18.472], [2.994, 0.097, 20.56], [0.863, 9.491, 16.919], [4.511, -0.204, 18.613], [2.994, 6.467, 18.739], [-0.303, 2.933, 16.094], [2.542, 8.022, 17.033], [2.813, 7.587, 15.046], [9.156, 3.019, 14.175], [7.862, 1.914, 14.948], [7.889, 6.28, 15.471], [2.544, 5.344, 17.27], [6.055, 9.143, 16.718], [1.255, 6.308, 15.02], [0.44, 3.576, 13.561], [4.824, 4.376, 15.418], [2.918, 3.067, 12.451], [0.346, 4.569, 18.22], [1.632, 9.493, 15.137], [1.131, 6.908, 19.09], [4.58, 6.394, 15.452], [9.535, 5.711, 16.432], [2.875, 7.988, 20.272], [2.563, 0.744, 17.0], [6.21, 5.145, 20.601], [2.774, 1.112, 18.939]]}, "run_times": ["melt and quench of 2 cells with the learned potential PET-MAD, 64 runs (170 atoms): 2,126 to 9,686 s each on 4 vCPUs (AMD EPYC, Intel Xeon).", "r²SCAN relaxation, 126 runs (170 atoms): 477 to 2,727 s each on 16 vCPUs (AMD EPYC, Intel Xeon).", "HSE06 single point, 4 runs (170 atoms): 732 to 1,342 s each on 16 vCPUs (AMD EPYC, Intel Xeon)."]}